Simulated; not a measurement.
{"formula": "La2Pd9Au", "space_group": "P4/mmm", "property": "relaxed structure and formation energy", "method": {"name": "r²SCAN", "program": "dft", "known_error": "On alloys and other crystals with few anions or none in our tests, it missed measured formation enthalpies by 0.05 eV per atom and volumes by 1.5% on average. Its competing phases and elements may have used any of our builds. Put on one zero, their energies agreed within 0.13 meV per atom in nine of ten, but about one magnetic run in fifty ended in another state."}, "notes": ["A learned potential took the relaxation's first steps, and DFT finished it. No distortion of lower symmetry was looked for, except any that an order of spins or orbitals brings, so the crystal may be unstable against one.", "The values with spin–orbit coupling rest on a further run, with no atom moved. All the others leave it out.", "The hull is built from a list of measured and predicted phases of these elements, in the same method. Most of those were relaxed by a learned potential and then loosely by DFT, which in a few left the potential's cell as it was.", "In our tests the cohesive energies of 22 transition metals missed by 0.4 eV per atom on average, and a compound carries its elements' errors in proportion.", "The states at the Fermi level are averaged over about 0.1 eV.", "A label such as Pd1 counts that element's sites, in the structure's order.", "The formation energy is relative to double hcp La, fcc Pd (ferromagnetic in r²SCAN, unlike the real metal; the moments lower that metal by about 10 meV per Pd atom) and fcc Au.", "Our list of phases has no other structure of this formula, so none was compared."], "structure": {"cell": {"a": 4.159, "c": 12.186}, "sites": [["La", "2g", 0, 0, 0.3229], ["Pd", "1c", 0.5, 0.5, 0], ["Pd", "2e", 0, 0.5, 0.5], ["Pd", "2h", 0.5, 0.5, 0.3294], ["Pd", "4i", 0, 0.5, 0.1549], ["Au", "1a", 0, 0, 0]], "relaxed_in": "r²SCAN", "before_relaxation": {"source": "a calculated one from the Alexandria database", "space_group": "P4/mmm", "cell": {"a": 4.187, "c": 12.311}, "sites": [["La", "2g", 0, 0, 0.3243], ["Pd", "1c", 0.5, 0.5, 0], ["Pd", "2e", 0, 0.5, 0.5], ["Pd", "2h", 0.5, 0.5, 0.3288], ["Pd", "4i", 0, 0.5, 0.1556], ["Au", "1a", 0, 0, 0]]}}, "values": {"formation_energy_eV_per_atom": -0.545, "energy_above_hull_meV_per_atom": 74, "cohesive_energy_eV_per_atom": 4.56, "band_gap_eV": 0.0, "states_at_fermi_level_per_eV_per_atom": 0.6, "unenhanced_sommerfeld_coefficient_mJ_per_K2_per_mol_of_atoms": 1.42, "density_g_per_cm3": 11.29, "volume_Å3_per_atom": 17.57, "magnetic_order": "none", "formation_energy_with_spin_orbit_eV_per_atom": -0.543, "band_gap_with_spin_orbit_eV": 0.0, "states_at_fermi_level_with_spin_orbit_per_eV_per_atom": 0.59, "dimensions_of_bonding": 3, "is_polar": false, "nearest_neighbours_Å": {"Pd–Au": 2.81, "Pd–Pd": 2.81, "La–Pd": 2.92}, "neighbours": {"La": "12 Pd (4 at 2.92, 4 at 2.94 and 4 at 3.00 Å) [cuboctahedron]", "Pd1": "8 Pd at 2.81 Å and 4 Au at 2.94 Å [cuboctahedron]", "Pd2": "8 Pd at 2.94 Å and 4 La at 3.00 Å [cuboctahedron]", "Pd3": "8 Pd (4 at 2.94 and 4 at 2.97 Å) and 4 La at 2.94 Å [cuboctahedron]", "Pd4": "8 Pd (2 at 2.81, 4 at 2.94 and 2 at 2.97 Å), 2 Au at 2.81 Å and 2 La at 2.92 Å [cuboctahedron]", "Au": "12 Pd (8 at 2.81 and 4 at 2.94 Å) [cuboctahedron]"}, "shortest_distances_of_other_pairs_Å": {"La–Au": 3.93}, "lowest_mixture_of_other_formulas": [{"formula": "LaPd5", "space_group": "P6/mmm", "share_of_atoms": 0.5, "formation_energy_eV_per_atom": -0.594, "structure_is_from": "the Materials Project"}, {"formula": "LaPd4Au", "space_group": "Cmmm", "share_of_atoms": 0.5, "formation_energy_eV_per_atom": -0.644, "structure_is_by_analogy": true}], "energy_above_that_mixture_meV_per_atom": 74}, "notes_on_the_results": {"notes": ["No lower state came from starting with parallel or opposed spins."]}, "run_times": {"relaxation_and_ground_state": ["The learned potential PET-MAD, first guess at the structure, which DFT may not use (12 atoms): 17 s on 4 vCPUs (AMD EPYC).", "r²SCAN single point, 6 runs (12 atoms): from 18 s (144 k-points, light settings) to 45 s (432 k-points) on 4 vCPUs (Intel Xeon), summing to 3.0 min.", "r²SCAN single point, 3 runs (24 atoms, 72 k-points, spin-polarised, light settings): 15 to 29 s each on 16 vCPUs (Intel Xeon), summing to 63 s.", "r²SCAN relaxation (12 atoms, 243 k-points, 4 steps): 9 s on 16 vCPUs (Intel Xeon).", "r²SCAN single point with band energies (12 atoms, 200 k-points, bands at 121 k-points): 11 s on 16 vCPUs (Intel Xeon).", "r²SCAN single point with density of states (12 atoms, 147 k-points, 1,176-point k-mesh for the density of states): 9 s on 16 vCPUs (Intel Xeon).", "r²SCAN+SOC single point with density of states (12 atoms, 147 k-points, 1,176-point k-mesh for the density of states): 40 s on 16 vCPUs (Intel Xeon).", "Together these used 48 vCPU-minutes."]}}